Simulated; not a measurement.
{"formula": "La4IrPtSe2", "space_group": "P2/m", "property": "electric field gradients and quadrupole couplings", "method": {"name": "r²SCAN+rVV10", "program": "dft", "known_error": "These runs use's own PAW data, which differ from the ground state's."}, "notes": ["The gradients are for atoms at rest. Vzz is the tensor's principal value of largest size. A coupling is the size of eQVzz/h, for the isotope's tabulated quadrupole moment Q (Stone, IAEA, INDC(NDS)-0833, 2021). A site's number counts its element's sites in the structure's order.", "Spin–orbit coupling is left out, which can move the gradients at and beside Ir and Pt. In our tests it moved some heavy elements' by next to nothing, and Bi's in Bi₂Se₃ by over half."], "caution": "Some of these results are doubtful; see the notes after them.", "values": {"sites": {"La1": {"Vzz_1e21_V_per_m2": -6.23, "asymmetry": 0.07, "isotope": "139La", "quadrupole_coupling_size_MHz": 31.0, "highest_NQR_line_MHz": 6.64}, "La2": {"Vzz_1e21_V_per_m2": -5.52, "asymmetry": 0.04, "isotope": "139La", "quadrupole_coupling_size_MHz": 27.5, "highest_NQR_line_MHz": 5.89}, "Ir": {"Vzz_1e21_V_per_m2": -9.53, "asymmetry": 0.56, "Vzz_axis": "at 70° to its shortest bond (to La)", "isotope": "191Ir", "quadrupole_coupling_size_MHz": 188, "highest_NQR_line_MHz": 98.8}, "Pt": {"Vzz_1e21_V_per_m2": null}, "Se1": {"Vzz_1e21_V_per_m2": 1.09, "asymmetry": 0.98}, "Se2": {"Vzz_1e21_V_per_m2": -1.05, "asymmetry": 0.61}}}, "structure": {"cell": {"a": 7.24, "b": 4.175, "c": 7.736, "beta": 107.86}, "sites": [["La", "2m", 0.2499, 0, 0.7721], ["La", "2n", 0.2375, 0.5, 0.227], ["Ir", "1a", 0, 0, 0], ["Pt", "1e", 0.5, 0.5, 0], ["Se", "1f", 0, 0.5, 0.5], ["Se", "1g", 0.5, 0, 0.5]], "relaxed_in": "r²SCAN+rVV10", "starting_structure": "a calculated one from the Alexandria database"}, "ground_state": {"method": "r²SCAN+rVV10", "program": "dft", "energy_above_hull_meV_per_atom": 43, "magnetic_order": "none"}, "notes_on_the_results": {"notes": ["In 10²¹ V/m², Vzz comes out as −11.7 (asymmetry 0.42) at Pt. That isn't given as a value, since it's what is left of large parts that cancel, on which our codes have disagreed.", "By Löwdin's projections in the DFT code, Ir's d orbitals hold 8.18 electrons, and dxy + dx²−y² − (dxz + dyz)/2 − dz² is −0.01, with z along the axis of Vzz. These counts move charge from anions to cations, so they compare only between sites with like neighbours, and to about 0.03 electron. A positive imbalance makes Vzz more positive, but uneven p orbitals, which aren't counted, often outweigh it.", "The gradient at Ir is less sure than the known error says.", "At La1, La2, Se1 and Se2, a coarser mesh of k-points may change the gradient by up to a quarter, or by 0.04 × 10²¹ V/m² where it is small.", "Where the asymmetry is near 1, Vzz's sign and axis say little."]}, "run_times": {"this_property": ["r²SCAN+rVV10 single point with electric field gradients (8 atoms, 1,760 k-points): 93 s on 16 vCPUs (Intel Xeon).", "r²SCAN+rVV10 single point with electric field gradients on a coarser k-mesh as a check (8 atoms, 864 k-points): 49 s on 4 vCPUs (Intel Xeon).", "r²SCAN+rVV10 single point (8 atoms, 384 k-points): 22 s on 16 vCPUs (AMD EPYC).", "Together these used 34 vCPU-minutes."]}}